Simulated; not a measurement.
{"material": "amorphous Ga₂Zr₂O₇ on 4H-SiC", "family": "amorphous insulators on GaN and silicon carbide", "design": {"channel": "4H-SiC", "host": "Zr", "guest": "Ga", "share": 0.5, "nitrogen": 0}, "what": "band alignment of amorphous Ga₂Zr₂O₇ on 4H-SiC(0001)", "method": "The line-up is the mean of 10 stacks in r²SCAN, and the insulator's edges are the median of 6 vibrating cells in dielectric-dependent PBE0. All were quenched with the learned potential PET-MAD. The channel's edges are HSE06's, with spin–orbit coupling. The code is our DFT code, but for the channel's lattice and spin–orbit shift and the permittivity, which are VASP's. The interfaces are abrupt, with no interlayer. A stack has a gap if r²SCAN gives it over 0.3 eV at its one k-point. The others are averaged in, and the barriers are unsound if they are the majority. The optical permittivity is from r²SCAN in VASP.", "check_against_measurements": {"summary": "Barriers for holes were compared with 18 photoemission values from three groups, mostly of simple oxides on GaN. A change of insulator within one group's values was 0.63 eV off, against 1.03 eV for predicting no change, but among the metal oxides alone it was hardly better than predicting no change. Barriers for electrons failed the same check (1.6 eV off, no better than no change), and oxynitrides, the interface's own dipole and the other properties are unchecked.", "properties": {"barrier for holes": {"bar": "missed, with an error in a change of 0.63 eV, where 0.5 was allowed and predicting no change gives 1.03", "least_change_taken_as_resolved": "0.65 eV"}}, "failed": {"barrier for electrons": "an error in a change of 1.63 eV, against a bar of 0.50 and 1.60 for predicting no change"}}, "known_limit": "Against 12 measured cases on GaN and SiC, ten of this method's conduction edges were within about 0.8 eV, as often high as low. MgO's was about 3 eV too low, and that of an oxide of Al and Ti 1.5 eV too high. So a change in the barrier for electrons between insulators was no better than predicting none.", "caveats": ["By our own rule, a cell is partly crystallised if its cations' strongest Bragg peak is over half a perfect crystal's. Glassy ones have 0.15 to 0.4 of it, and some lie between.", "The hybrid's gaps of these glasses can miss those of real films by about 2 eV either way. Silica's is 9.9 eV against a measured 8.9 (Afanas'ev and Stesmans, 2000), and MgO's barriers on GaN are 2.3 eV for holes and 0.1 for electrons, against a measured 1.2 and 2.8 (Supardan and colleagues, 2019)."], "percent_of_stacks_with_a_gap": 100.0, "channel_gap_ev": 3.137, "values": {"electron_barrier_ev": 0.231, "hole_barrier_ev": 2.279, "insulator_gap_ev": 5.647, "density_g_cm3": 4.96, "optical_permittivity": 3.834}, "standard_errors_of_sampling": {"electron_barrier_ev": 0.091, "hole_barrier_ev": 0.075, "insulator_gap_ev": 0.069, "density_g_cm3": 0.08, "optical_permittivity": 0.079}, "partly_crystallised_but_counted_with_the_rest": {"stacks": "0 of 10", "cells_of_the_glass": "0 of 6"}, "definitions": "The barrier for holes is the channel's valence edge less the insulator's, and that for electrons is the insulator's conduction edge less the channel's. By our own rule, the glass's valence edge passes over one filled level for every 20 anions, which in oxides usually puts it 0.2 to 0.7 eV under the highest, and with nitrogen can put it further. Its conduction edge passes over up to as many empty levels that are spread over fewer than ten atoms.", "run_times": ["r²SCAN and HSE06 on the channel's crystal in our DFT code (8 atoms): 8 s on 16 vCPUs (Intel Xeon).", "melt, quench and vibrations of the glass with PET-MAD, 6 runs (110 atoms): 1,661 to 1,994 s each on 4 vCPUs (AMD EPYC).", "r²SCAN relaxation of the glass in our DFT code, 6 runs (110 atoms): 145 to 671 s each on 16 vCPUs (AMD EPYC, Intel Xeon).", "levels of the glass in our DFT code, once with HSE06 and twice with dielectric-dependent PBE0, 6 runs (110 atoms): 253 to 833 s each on 16 vCPUs (AMD EPYC, Intel Xeon).", "melt and quench of the insulator on the channel with PET-MAD, 10 runs (279 atoms): 617 to 3,251 s each on 16 vCPUs (AMD EPYC, Intel Xeon).", "r²SCAN relaxation of the stack in our DFT code, 10 runs (375 atoms): 192 to 665 s each on 16 vCPUs (AMD EPYC, Intel Xeon)."]}